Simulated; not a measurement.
{"formula": "RbAcHgSe3", "space_group": "P2_1/m", "property": "electric field gradients and quadrupole couplings", "method": {"name": "r²SCAN+rVV10", "program": "dft", "known_error": "These runs use's own PAW data, which differ from the ground state's."}, "notes": ["The gradients are for atoms at rest. Vzz is the tensor's principal value of largest size. A coupling is the size of eQVzz/h, for the isotope's tabulated quadrupole moment Q (Stone, IAEA, INDC(NDS)-0833, 2021). A site's number counts its element's sites in the structure's order.", "Spin–orbit coupling is left out, which can move the gradients at and beside Hg. In our tests it moved some heavy elements' by next to nothing, and Bi's in Bi₂Se₃ by over half.", "We haven't compared a gradient at Hg and Ac with measurement, so the known error doesn't cover it.", "The remaining notes are on the crystal's structure and ground state.", "The gap in r²SCAN+rVV10 is typically 20 to 30% too narrow, by our tests."], "caution": "The crystal's structure or ground state is in some doubt; see the notes after the results.", "structure": {"cell": {"a": 7.983, "b": 4.555, "c": 10.479, "beta": 98.16}, "sites": [["Rb", "2e", 0.3166, 0.25, 0.3283], ["Hg", "2e", 0.0656, 0.25, 0.6245], ["Ac", "2e", 0.7447, 0.25, 0.0863], ["Se", "2e", -0.0233, 0.25, 0.855], ["Se", "2e", 0.4831, 0.25, 0.8431], ["Se", "2e", 0.7761, 0.25, 0.4278]], "relaxed_in": "r²SCAN+rVV10", "starting_structure": "a calculated one from the Alexandria database"}, "values": {"sites": {"Rb": {"Vzz_1e21_V_per_m2": 1.77, "asymmetry": 0.24, "isotope": "87Rb", "quadrupole_coupling_size_MHz": 5.72, "highest_NQR_line_MHz": 2.89}, "Hg": {"Vzz_1e21_V_per_m2": 14.9, "asymmetry": 0.27, "Vzz_axis": "at 83° to its shortest bond (to Se)", "isotope": "201Hg", "quadrupole_coupling_size_MHz": 139, "highest_NQR_line_MHz": 70.5}, "Ac": {"Vzz_1e21_V_per_m2": 21.4, "asymmetry": 0.33}, "Se1": {"Vzz_1e21_V_per_m2": 24.2, "asymmetry": 0.03}, "Se2": {"Vzz_1e21_V_per_m2": -1.21, "asymmetry": 0.0}, "Se3": {"Vzz_1e21_V_per_m2": 14.5, "asymmetry": 0.6}}}, "ground_state": {"method": "r²SCAN+rVV10", "program": "dft", "energy_above_hull_meV_per_atom": 29, "magnetic_order": "none"}, "notes_on_the_results": {"notes": ["The remaining notes are on the crystal's structure and ground state.", "The crystal's relaxation moved far from the starting structure."]}, "run_times": {"this_property": ["r²SCAN+rVV10 single point with electric field gradients (12 atoms, 96 k-points): 53 s on 4 vCPUs (Intel Xeon)."]}}